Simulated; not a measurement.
{"formula": "LaPd6Si4", "space_group": "P-6m2", "property": "electric field gradients and quadrupole couplings", "method": {"name": "r²SCAN", "program": "our DFT code", "known_error": "In our tests on 74 crystals, 83 quadrupole couplings of various elements lay typically 10% from the measured ones, and within 25% four times in five, though small ones can be far off."}, "notes": ["The gradients are for atoms at rest. Vzz is the tensor's principal value of largest size. A coupling is the size of eQVzz/h, for the isotope's tabulated quadrupole moment Q (Stone, IAEA, INDC(NDS)-0833, 2021). A site's number counts its element's sites in the structure's order."], "caution": "Some of these results are doubtful; see the notes after them.", "values": {"sites": {"La": {"Vzz_1e21_V_per_m2": -5.84, "asymmetry": 0.0, "Vzz_axis": "along c", "isotope": "139La", "quadrupole_coupling_size_MHz": 29.1, "highest_NQR_line_MHz": 6.23}, "Pd1": {"Vzz_1e21_V_per_m2": -2.26, "asymmetry": 0.15, "isotope": "105Pd", "quadrupole_coupling_size_MHz": 36.1, "highest_NQR_line_MHz": 10.8}, "Pd2": {"Vzz_1e21_V_per_m2": -4.44, "asymmetry": 0.13, "isotope": "105Pd", "quadrupole_coupling_size_MHz": 70.8, "highest_NQR_line_MHz": 21.2}, "Si1": {"Vzz_1e21_V_per_m2": -0.23, "asymmetry": 0.0}, "Si2": {"Vzz_1e21_V_per_m2": 1.92, "asymmetry": 0.3}}}, "structure": {"cell": {"a": 7.074, "c": 4}, "sites": [["La", "1a", 0, 0, 0], ["Pd", "3j", 0.5335, 0.4665, 0], ["Pd", "3k", 0.2001, 0.7999, 0.5], ["Si", "1c", "1/3", "2/3", 0], ["Si", "3k", 0.7993, 0.2007, 0.5]], "relaxed_in": "r²SCAN", "starting_structure": "a calculated one from the Alexandria database"}, "ground_state": {"method": "r²SCAN", "program": "our DFT code", "energy_above_hull_meV_per_atom": 19, "magnetic_order": "none"}, "notes_on_the_results": {"notes": ["The gradient at Pd1 and Pd2 is what is left of large parts that cancel. In our repeats of gradients over 0.3 × 10²¹ V/m² that passed our other checks, our DFT code's and VASP's sizes differed by over a quarter at 3 of 36 sites of Pd and 12 of 55 of Pt.", "At Pd1, Pd2, Si1 and Si2, a coarser mesh of k-points may change the gradient by up to a quarter, or by 0.04 × 10²¹ V/m² where it is small."]}, "run_times": {"this_property": ["Our DFT code, r²SCAN single point with electric field gradients, 2 runs (11 atoms): 23 s (588 k-points) and 35 s (1,296 k-points) on 4 vCPUs (AMD EPYC)."]}}